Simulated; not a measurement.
{"formula": "NiRuF5", "space_group": "C2/c", "property": "electric field gradients and quadrupole couplings", "method": {"name": "r²SCAN+U (U = 2.4 eV on Ni)", "program": "our DFT code", "known_error": "In our tests on 74 crystals, none a known magnet or with a U, 83 quadrupole couplings lay typically 10% from the measured ones, but small ones can be far off, and in four salts with nearly degenerate d orbitals Fe's Mössbauer splittings were mostly 1.6 to 3 times too large."}, "notes": ["The gradients are for atoms at rest. Vzz is the tensor's principal value of largest size. A coupling is the size of eQVzz/h, for the isotope's tabulated quadrupole moment Q (Stone, IAEA, INDC(NDS)-0833, 2021). A site's number counts its element's sites in the structure's order.", "The gradient at Ni is less sure than the known error says. In our repeats of gradients over 0.3 × 10²¹ V/m² that passed our other checks, our DFT code's and VASP's sizes differed by over a quarter at 17 of 48 sites of Ni and 12 of 44 of Ir, against 4% of all others.", "The gradients are those of the magnetic state, whose order, uneven filling of the orbitals or slight distortion can give a site a gradient or an asymmetry that the structure's symmetry forbids. Where it makes a site's atoms differ, the largest is given. An NQR line leaves out the hyperfine field of that order, which would split it.", "The remaining notes are on the crystal's structure and ground state.", "r²SCAN+U can choose the wrong magnetic order, or give one to a crystal that really has none."], "caution": "Some of these results are doubtful; see the notes after them.", "structure": {"cell": {"a": 7.83, "b": 6.932, "c": 7.922, "beta": 116.93}, "sites": [["Ni", "4e", 0, 0.0954, 0.25], ["Ru", "4c", 0.25, 0.25, 0], ["F", "4e", 0, 0.7916, 0.25], ["F", "8f", 0.1097, 0.2862, 0.15], ["F", "8f", 0.2105, 0.0317, 0.4992]], "relaxed_in": "r²SCAN+U (U = 2.4 eV on Ni)", "starting_structure": "a calculated one from the Alexandria database"}, "values": {"sites": {"Ni": {"Vzz_1e21_V_per_m2": -4.33, "asymmetry": 0.31, "Vzz_axis": "at 88° to its shortest bond (to F)", "isotope": "61Ni", "quadrupole_coupling_size_MHz": 17.0, "highest_NQR_line_MHz": 8.61}, "Ru": {"Vzz_1e21_V_per_m2": -12.6, "asymmetry": 0.38, "isotope": "101Ru", "quadrupole_coupling_size_MHz": 140, "highest_NQR_line_MHz": 40.9}, "F1": {"Vzz_1e21_V_per_m2": 15.0, "asymmetry": 0.61}, "F2": {"Vzz_1e21_V_per_m2": 13.7, "asymmetry": 0.81}, "F3": {"Vzz_1e21_V_per_m2": 10.8, "asymmetry": 0.35}}}, "ground_state": {"method": "r²SCAN+U", "program": "our DFT code", "energy_above_hull_meV_per_atom": 172, "magnetic_order": "antiferromagnetic", "kind_of_order_is_decided_in_this_method": false}, "notes_on_the_results": {"notes": ["By Löwdin's projections, Ni's d orbitals hold 8.16 electrons, and dxy + dx²−y² − (dxz + dyz)/2 − dz² is −0.03, with z along the axis of Vzz. These counts move charge from anions to cations, so they compare only between sites with like neighbours, and to about 0.03 electron. A positive imbalance makes Vzz more positive, but uneven p orbitals, which aren't counted, often outweigh it.", "Where the asymmetry is near 1, Vzz's sign and axis say little.", "The remaining notes are on the crystal's structure and ground state.", "The magnetic order is undecided, since the lowest states are too close to rank with confidence.", "The crystal has moments on Ru, which has no U, and in our tests on such compounds the gap in r²SCAN+U was typically a third of HSE06's.", "The ground state leaves out spin–orbit coupling, which is strong on Ru, and can change or remove the moments, and with them the order and any gap."]}, "run_times": {"this_property": ["Our DFT code, r²SCAN+U single point with electric field gradients (28 atoms, 96 k-points, spin-polarised): 59 s on 16 vCPUs (AMD EPYC).", "Our DFT code, r²SCAN+U single point (28 atoms, 96 k-points, spin-polarised): 94 s on 16 vCPUs (AMD EPYC).", "Together these used 41 vCPU-minutes."]}}